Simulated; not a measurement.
{"formula": "Cu2HfTeSeS", "space_group": "C2/m", "property": "effective masses", "method": {"name": "r²SCAN without spin–orbit coupling or phonons, as the bare bands' conductivity masses, averaged over each edge's carriers at 300 K", "program": "The DFT code and BoltzTraP2 26.3.1"}, "notes": ["A carrier's mass is the harmonic mean over directions.", "The distance to the next band is the least at one k-point, among the states within 0.1 eV of the edge.", "Spin–orbit coupling on its heavy atoms can change the masses markedly.", "Coordinates of k are in the reciprocal axes of the conventional cell.", "The remaining notes are on the crystal's structure and ground state.", "r²SCAN puts Cu's and Ag's filled d levels too high, so such a compound's gap is typically 0.6 to 1.1 eV too narrow, and can close."], "caution": "Some of these results are doubtful; see the notes after them.", "values": {"electron_mass_mₑ": 0.59, "electron_masses_by_direction_mₑ": {"along b": 0.27, "at 28° from [101]": 1.2, "at 23° from [10−1]": 1.9}, "electron_density_of_states_mass_mₑ": 0.82, "effective_density_of_conduction_states_at_300_K_per_cm3": 1.8e+19, "conduction_bottom_at": "zone-boundary point k = (0, 0, 0.5)", "distance_to_the_next_conduction_band_eV": 0.38, "hole_mass_mₑ": 0.27, "hole_masses_by_direction_mₑ": {"along b": 0.11, "at 4° from c": 0.57, "at 4° from the normal to the bc plane": 3.8}, "hole_density_of_states_mass_mₑ": 0.58, "effective_density_of_valence_states_at_300_K_per_cm3": 1.1e+19, "valence_top_at": "Γ", "distance_to_the_next_valence_band_eV": 0.55}, "structure": {"cell": {"a": 19.816, "b": 3.913, "c": 7.259, "beta": 102.79}, "sites": [["Cu", "4i", 0.0496, 0, 0.1552], ["Cu", "4i", 0.2893, 0, 0.5784], ["Hf", "4i", 0.3597, 0, 0.9642], ["Te", "4i", 0.252, 0, 0.2174], ["Se", "4i", 0.0745, 0, 0.8303], ["S", "4i", 0.4078, 0, 0.6891]], "relaxed_in": "r²SCAN", "starting_structure": "a calculated one from the Open Quantum Materials Database"}, "ground_state": {"method": "r²SCAN", "program": "dft", "energy_above_hull_meV_per_atom": 70, "magnetic_order": "none"}, "notes_on_the_results": {"notes": ["The gap of these bands, 0.37 eV, is well under HSE06's with spin–orbit coupling, 0.70, so a light band's mass is probably too light."], "on_the_method": {"known_error": "These bands' gap is far from HSE06's, which our tests don't cover, and a light band's mass can then be off by a factor of two or more."}}, "run_times": {"this_property": ["r²SCAN single point with band energies, 6 runs (12 atoms, 96 k-points): from 8 s (bands at 64 k-points) to 98 s (bands at 320 k-points) on 16 vCPUs, summing to 4.0 min.", "BoltzTraP2, band interpolation and Boltzmann transport (12 atoms, 3 bands, 637 irreducible k-points): 25 s on 4 vCPUs (Intel Xeon).", "Together these used 66 vCPU-minutes."]}}